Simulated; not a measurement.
{"formula": "TiNbCu", "space_group": "P2_1/m", "property": "relaxed structure and formation energy", "method": {"name": "r²SCAN", "program": "dft", "known_error": "On alloys and other crystals with few anions or none in our tests, it missed measured formation enthalpies by 0.05 eV per atom and volumes by 1.5% on average. Its competing phases and elements may have used any of our builds. Put on one zero, their energies agreed within 0.13 meV per atom in nine of ten, but about one magnetic run in fifty ended in another state."}, "notes": ["A learned potential took the relaxation's first steps, and DFT finished it. No distortion of lower symmetry was looked for, except any that an order of spins or orbitals brings, so the crystal may be unstable against one.", "The hull is built from a list of measured and predicted phases of these elements, in the same method. Most of those were relaxed by a learned potential and then loosely by DFT, which in a few left the potential's cell as it was.", "In our tests the cohesive energies of 22 transition metals missed by 0.4 eV per atom on average, and a compound carries its elements' errors in proportion.", "The states at the Fermi level are averaged over about 0.1 eV.", "The formation energy is relative to ω-Ti (lower in r²SCAN than its usual form), bcc Nb and fcc Cu.", "r²SCAN can give a metal moments that are too large, or that the real one lacks, and can choose the wrong order."], "caution": "Some of these results are doubtful; see the notes after them.", "values": {"formation_energy_eV_per_atom": -0.021, "energy_above_hull_meV_per_atom": 74, "cohesive_energy_eV_per_atom": 5.02, "band_gap_eV": 0.0, "states_at_fermi_level_per_eV_per_atom": 0.74, "unenhanced_sommerfeld_coefficient_mJ_per_K2_per_mol_of_atoms": 1.75, "density_g_per_cm3": 7.29, "volume_Å3_per_atom": 15.51, "magnetic_order": "ferromagnetic", "kind_of_order_is_decided_in_this_method": false, "net_moment_μB_per_formula_unit": 0.46, "dimensions_of_bonding": 3, "is_polar": false, "nearest_neighbours_Å": {"Cu–Cu": 2.58, "Ti–Cu": 2.62, "Nb–Nb": 2.63}, "neighbours": {"Ti": "6 Cu at 2.62 to 2.87 Å, 2 Ti at 2.80 Å and 6 Nb at 2.82 to 3.43 Å", "Nb": "6 Nb (2 at 2.63, 2 at 2.80 and 2 at 3.17 Å), 2 Cu at 2.67 and 3.15 Å and 6 Ti at 2.82 to 3.43 Å", "Cu": "4 Cu (2 at 2.58 and 2 at 2.80 Å), 6 Ti at 2.62 to 2.87 Å and 2 Nb at 2.67 and 3.15 Å [anticuboctahedron]"}, "lowest_mixture_of_other_formulas": [{"formula": "TiCu", "space_group": "P4/nmm", "share_of_atoms": 0.667, "formation_energy_eV_per_atom": -0.143, "structure_is_from": "the Materials Project"}, {"formula": "Nb", "share_of_atoms": 0.333}], "energy_above_that_mixture_meV_per_atom": 74}, "structure": {"cell": {"a": 2.797, "b": 4.387, "c": 7.625, "beta": 96.01}, "sites": [["Ti", "2e", 0.0082, 0.25, 0.2085], ["Nb", "2e", 0.6737, 0.25, 0.5784], ["Cu", "2e", 0.4481, 0.25, 0.9104]], "relaxed_in": "r²SCAN", "before_relaxation": {"source": "a calculated one from the Alexandria database", "space_group": "P2_1/m", "cell": {"a": 2.808, "b": 4.446, "c": 7.642, "beta": 95.91}, "sites": [["Ti", "2e", 0.0076, 0.25, 0.2122], ["Nb", "2e", 0.677, 0.25, 0.5777], ["Cu", "2e", 0.4429, 0.25, 0.9102]]}}, "notes_on_the_results": {"notes": ["Another structure of this formula, one from Alexandria in space group P4/nmm, lies 53 meV per atom below the crystal. That structure has a formation energy of −0.074 eV per atom and 15.4 Å³ per atom, and is listed with 6 atoms in its primitive cell. On its own mesh of k-points, that structure's gap is zero in r²SCAN.", "The magnetic order is undecided, since the lowest states are too close to rank with confidence."]}, "run_times": {"relaxation_and_ground_state": ["The learned potential PET-MAD, first guess at the structure, which DFT may not use (6 atoms): 16 s on 4 vCPUs (AMD EPYC).", "r²SCAN single point, 7 runs (6 atoms): from 11 s (360 k-points, light settings) to 42 s (360 k-points, spin-polarised, light settings) on 4 vCPUs, summing to 2.4 min.", "r²SCAN single point, 7 runs (spin-polarised): from 14 s (12 atoms, 176 k-points, light settings) to 59 s (24 atoms, 96 k-points, light settings) on 16 vCPUs (Intel Xeon), summing to 3.2 min.", "r²SCAN relaxation (6 atoms, 432 k-points, spin-polarised, 7 steps): 48 s on 16 vCPUs (Intel Xeon).", "r²SCAN single point, 5 runs (12 atoms, 180 k-points, spin-polarised, light settings): 30 to 48 s each on 16 vCPUs (Intel Xeon), summing to 3.2 min.", "r²SCAN single point with band energies (6 atoms, 1,008 k-points, bands at 687 k-points, spin-polarised): 58 s on 16 vCPUs (Intel Xeon).", "Together these used 2.4 vCPU-hours."]}}